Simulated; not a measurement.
{"formula": "C8H12Cl4N4Sn", "space_group": "P2_1/c", "property": "Bader charges", "method": {"name": "r²SCAN+rVV10, with Bader's analysis of the density", "program": "our DFT code", "known_error": "In our tests on over 100 crystals, our DFT code's and VASP's mean charges of an element differed by 0.01 e in the median, and by about 0.3 e at most, in perchlorates, where our DFT code's match a calculation with all the electrons."}, "notes": ["Sites are numbered by element in the order of the structure's list, and are given only where an element's atoms differ by 0.05 e or more.", "A Bader charge is not an oxidation state: in a salt it's usually smaller, and in an alloy it also counts how the atoms share the space.", "Our own script averages the atoms' charges, and gives any maximum of the density on a bond between two like atoms of a non-metal or metalloid to those atoms.", "The values leave out spin–orbit coupling.", "The remaining notes are on the crystal's structure and ground state.", "In a crystal of molecules, the gap in r²SCAN+rVV10 was typically 35 to 45% narrower than by G₀W₀ in our tests."], "values": {"mean_charges_e": {"Sn": 1.93, "C": 0.41, "N": -1.32, "H": 0.15, "Cl": -0.44}, "charges_of_unlike_sites_e": {"C1": 1.28, "C2": -0.43, "C3": 0.42, "C4": 0.38, "H1": 0.52, "H2": 0.03, "H3": 0.03, "H4": 0.13, "H5": 0.06, "H6": 0.13, "Cl1": -0.73, "Cl2": -0.16}, "mean_basin_volumes_Å3": {"Sn": 13.7, "C": 9.8, "N": 13.3, "H": 5.7, "Cl": 29.6}}, "structure": {"cell": {"a": 7.044, "b": 14.189, "c": 7.168, "beta": 111.86}, "sites": [["Sn", "2a", 0, 0, 0], ["C", "4e", 0.0182, 0.2382, 0.9953], ["C", "4e", 0.2723, 0.0233, 0.2562], ["C", "4e", 0.2879, 0.6905, 0.5561], ["C", "4e", 0.2932, 0.7133, 0.0617], ["N", "4e", 0.0908, 0.6607, 0.5201], ["N", "4e", 0.0975, 0.6843, 0.0285], ["H", "4e", 0.0479, 0.6163, 0.0194], ["H", "4e", 0.2518, 0.0865, 0.3326], ["H", "4e", 0.2934, 0.5367, 0.8566], ["H", "4e", 0.4156, 0.6634, 0.0886], ["H", "4e", 0.4022, 0.0301, 0.2096], ["H", "4e", 0.4095, 0.6406, 0.5756], ["Cl", "4e", 0.1978, 0.0211, 0.761], ["Cl", "4e", 0.2711, 0.2426, 0.0397]], "relaxed_in": "r²SCAN+rVV10", "starting_structure": "a measured one from the Crystallography Open Database"}, "ground_state": {"method": "r²SCAN+rVV10", "program": "our DFT code", "energy_above_hull_meV_per_atom": 279, "magnetic_order": "none"}, "notes_on_the_results": {"notes": ["The remaining notes are on the crystal's structure and ground state.", "Its volume ends 6% smaller than in the measured structure from which it began. The calculation leaves out thermal and zero-point expansion."]}, "run_times": {"this_property": ["Our DFT code, r²SCAN+rVV10 single point with Bader charges (58 atoms, 64 k-points): 53 s on 16 vCPUs (Intel Xeon)."]}}